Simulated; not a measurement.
{"formula": "RbAuBr2Cl", "space_group": "C2/m", "property": "band gap under pressure", "method": {"name": "r²SCAN+rVV10, from cells of slightly less and more volume with the shape and atoms relaxed, at 0 K", "program": "dft", "known_error": "In our tests of r²SCAN on nine mostly stiff crystals without moments, the gap's dE/d ln V was on average 1.0 eV from the measured one and its dE/dP 7 meV per GPa, though a soft crystal's error per GPa can be many times that."}, "notes": ["The slopes leave out spin–orbit coupling, which can change them."], "caution": "The crystal's structure or ground state is in some doubt; see the notes after the results.", "structure": {"cell": {"a": 12.599, "b": 7.309, "c": 7.975, "beta": 122.92}, "sites": [["Rb", "4i", 0.2449, 0, 0.7624], ["Au", "2a", 0, 0, 0], ["Au", "2d", 0, 0.5, 0.5], ["Br", "8j", 0.029, 0.2613, 0.3059], ["Cl", "4i", 0.2169, 0, 0.1531]], "relaxed_in": "r²SCAN+rVV10", "starting_structure": "a calculated one, made by putting other elements into a structure from the Materials Project or the Crystallography Open Database and relaxing it with the learned potential PET-OMat"}, "values": {"gap_slope_with_pressure_meV_per_GPa": -219, "gap_slope_with_log_volume_eV": 4.31, "least_direct_gap_slope_with_log_volume_eV": 4.2, "hydrostatic_bulk_modulus_GPa": 19.7}, "ground_state": {"method": "r²SCAN+rVV10", "program": "dft", "energy_above_hull_meV_per_atom": 0, "band_gap_eV": 0.36, "band_gap_with_spin_orbit_eV": 0.31, "magnetic_order": "none"}, "notes_on_the_results": {"notes": ["With 1% less and more volume (steps of 0.01 in ln V), and the shape and atoms relaxed, the pressure changes by +0.21 and −0.19 GPa, which is a bulk modulus of 19.7 GPa. Each 1% of volume changes a by 0.24%, b by 0.27% and c by 0.32%, and the angles too.", "The r²SCAN+rVV10 gap changes by −43 meV when squeezed and by +43 meV when stretched, so dE/d ln V is 4.31 eV and dE/dP is −218.7 meV per GPa.", "The least direct gap changes by −42 meV when squeezed and by +42 meV when stretched, so its dE/d ln V is 4.20 eV and its dE/dP is −213.0 meV per GPa.", "The remaining notes are on the crystal's structure and ground state.", "In r²SCAN+rVV10, a gap as narrow as this crystal's is often half the real one, or less."]}, "run_times": {"this_property": ["r²SCAN+rVV10 relaxation in a fixed cell, 9 runs (10 atoms, 5×5×5 k-mesh): from 7 s (1 step) to 31 s (4 steps) on 16 vCPUs (Intel Xeon), summing to 2.7 min.", "r²SCAN+rVV10 single point with band energies, 3 runs (10 atoms, 72 k-points, bands at 28 k-points): 7 to 10 s each on 16 vCPUs (Intel Xeon), summing to 25 s.", "Together these used 49 vCPU-minutes."]}}